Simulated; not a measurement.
{"subject": "A step of wet etching: the Si–Si bond of SiH₂(OH)–Si(SiH₃)₃, attacked in water by F⁻, with 3 further water molecules", "context": "The cluster is a free molecule that stands for one site of silicon, with no lattice to hold it. The etchant is met in ammonium fluoride and buffered HF. Clusters and etchants are crossed systematically, so this needn't be a workable etch, and one step's rate isn't a film's etch rate.", "cluster_smiles": "O[SiH2:1][Si:2]([SiH3])([SiH3])[SiH3]", "etchant_smiles": "[F-:3]", "numbered_atoms": "1 is the centre, 2 leaves it, and 3 or an atom like it attacks. Protons on N, O, S and halogens are free to move, so the names are of the starting forms.", "total_charge": -1, "method": {"search": "A learned potential (OrbMol-v2), with a correction for the solvent that we fitted to DFT, searched at random for the complexes, intermediates and saddles, with protons passing directly or by way of the other molecules. It kept only paths on which the named etchant breaks the named bond, though a water may bind the centre too, and which leave the cluster's other bonds whole. So an attack by another of the molecules, on another bond or on a capping group may be faster. Most of that search ran on a quicker network that we taught to copy the potential, which then refined the lowest. All structures are closed shells, so no path by way of radicals, or of the solid's own electrons and holes, was searched.", "structures_and_vibrations": "B3LYP-D4 in PySCF, in a C-PCM continuum of water with SMD's radii (but at least 2 Å for metals), then converged the lowest candidates, followed each saddle downhill to both its ends by relaxations in short steps, and gave the vibrations, by differences of its forces. Its basis is def2-SVP on H to F, and def2-TZVP on heavier atoms without the main groups' f functions, with diffuse functions on N, chalcogens and halogens. Every structure, vibration and energy here is from DFT or beyond. ", "energies": "Final energies are single points by PySCF, in the def2-TZVPD basis with density fitting, in SMD's continuum of water at 25 °C, with SMD18's radii for Br and I and at least 2 Å for each metal. Elements past Kr have def2's scalar-relativistic core potentials, and there is no other relativity, no spin–orbit coupling and no counterpoise correction. The second continuum is C-PCM, with 1.2 times the van der Waals radii (1.32 Å for H, and at least 2.4 Å for metals) and no surface tensions. The values in a vacuum are on the same structures. There most ions with two or more negative charges don't bind their last electrons, which only the basis holds in. CCSD(T) is a composite estimate of its basis limit in a vacuum, with ωB97M-V's solvation energy added: Hartree–Fock in quadruple zeta, MP2's correlation extrapolated from triple and quadruple zeta (both by PySCF), and Psi4's DLPNO-CCSD(T) less its local MP2 in triple zeta, with its normal cut-offs, but for a tight one on pairs and looser ones on triples. The bases are jun-cc-pV(n+d)Z for H, B to F and Al to Cl, cc-pwCVnZ for the d block, and aug-cc-pwCVnZ less its highest diffuse shell for the heavier p block, with core potentials from Cu on. The d block's outer cores and the heavier p block's d shells are correlated, and other cores are frozen. On 14 small reactions of ours, the local approximation was 0.014 eV (0.6% of their mean size) from canonical CCSD(T) on average, and at most 0.04 eV (3%), and bound every complex a little too weakly.", "charges_and_bond_orders": "Charges, Wiberg's bond orders (both in intrinsic atomic orbitals) and frontier levels are ωB97M-V's in SMD. Atoms are numbered by their lines in that point's own structure, and angles are in degrees.", "free_energies": "A free energy adds to each method's energy the zero-point and thermal terms of a rigid rotor and harmonic oscillator, with Grimme's free-rotor entropy for soft modes, at 1 mol/L. Each state is the lowest arrangement that was found for it, with no symmetry number or entropy of conformers, so values are for one bond. Changes of conformer and of hydrogen bonds, the moves of protons away from an intermediate's centre or within the reactants' and products' complexes, and a metal's uptake of water are all taken to be fast.", "barriers_and_rates": "The barrier is the largest rise in free energy along the path, from the separate reactants, their complex, or any intermediate that is reached before that rise's top. B3LYP-D4, with estimated thermal terms, judges which minima off the path are so reached. But where such a minimum seemed deep enough to raise the barrier, and its way in lay within about 30 kJ/mol of that top, ωB97M-V at 25 °C settles it for all methods. Every method's barrier is along the path that is lowest by ωB97M-V, which needn't be its own lowest. Rates are Eyring's, with no tunnelling or recrossing. The continuum is that of pure water at 25 °C at every temperature, which is a rough stand-in for a hot or concentrated bath, and its own entropy is counted in the energy. Bringing molecules together costs a gas's entropy here, so a barrier from the separate reactants probably grows too fast with temperature, by roughly 15 kJ/mol in 100 K, and these rates give no reliable activation energy."}, "known_errors": "These calculations missed their check against measurements, in every method. On 31 measured rates of molecules in water, ωB97M-V's barriers are 13 kJ/mol (17%) off on average, which is over a hundredfold in rate. It orders 49 of 53 clearly different pairs of molecules' rates rightly, but its differences are about as far off as the measured ones are large. Against 19 etch rates of Si, Ge and their compounds, each taken as one site's barrier, it's 27 kJ/mol (30%) off, and orders only 16 of 21 clear pairs rightly, so it doesn't predict selectivities. Its 22 activation energies are 30 kJ/mol (51%) too low on average. No molecule tested an oxidation, fluoride's attack on Si, or any bond of Si or Ge but Si–O, and nothing tested HfO₂, ZrO₂, a low-k film or any III–V compound but AlN. For Si–Si and Si–H bonds, ωB97M-V's barriers are 4 kJ/mol (5%) off on average against five etch rates of silicon, in baths with no oxidant. In our own tests, three new searches in place of the one, with an earlier and less thorough way of following them up, moved 102 barriers by 4 kJ/mol (6%) on average, 13 of them by over 10, and by at most 26. Converging and vibrating the structures again in a triple-zeta basis on every atom moved 21 smaller cases' barriers by 1.2 kJ/mol (1.4%) on average, and by at most 4. The forces leave out the grid's response. Adding it, on a finer grid, moved 34 structures' free energies by 0.3 kJ/mol on average (0.4% of a typical barrier), and by at most 3.", "separate_reactants": {"about": "The zero of every level is the cluster alone at 1 mol/L, and the etchant together with its waters at 1 mol/L, each in the continuum.", "cluster": {"centre": "Si2", "centre's_charge": 0.9, "centre's_neighbours": [{"atoms": "Si2–Si3", "group": "Si(Si)(Si)(Si), which leaves", "length_ang": 2.339, "bond_order": 0.96, "charge": -0.23}, {"atoms": "Si2–O1", "group": "OH", "length_ang": 1.668, "bond_order": 0.75, "charge": -0.91, "hydrogen_bonds_accepted": 0, "angle_from_the_leaving_atom": 106}, {"atoms": "Si2–H8", "group": "H", "length_ang": 1.489, "bond_order": 0.91, "charge": -0.17, "angle_from_the_leaving_atom": 111}, {"atoms": "Si2–H9", "group": "H", "length_ang": 1.489, "bond_order": 0.91, "charge": -0.17, "angle_from_the_leaving_atom": 111}], "highest_filled_eV": -9.664, "lowest_empty_eV": 0.653}, "etchant_with_its_waters": {"molecules": "F⁻ + 3 H₂O", "highest_filled_eV": -11.043, "imaginary_modes_counted_as_real_per_cm": ["44i"]}}, "mechanism": "associative: the centre takes a new group, and the bond breaks afterwards", "lowest_path_found": [{"point": "the reactants' complex", "molecules": "Si₅H₁₂O + F⁻ + 3 H₂O", "free_energy_at_25_C_kJ_per_mol": {"ωB97M-V": 19.3, "PBE0-D3(BJ)": 14.7, "r²SCAN-D4": 12.3, "LC-ωPBE-D3(BJ)": 22.1, "ωB97M-V in C-PCM": 20.9}, "energy_without_thermal_terms_by_ωB97M-V_kJ_per_mol": -48.8, "centre": "Si2", "centre's_charge": 0.91, "centre's_neighbours": [{"atoms": "Si2–Si3", "group": "Si(Si)(Si)(Si), which leaves", "length_ang": 2.353, "bond_order": 0.93, "charge": -0.26}, {"atoms": "Si2–O1", "group": "OH", "length_ang": 1.652, "bond_order": 0.78, "charge": -0.92, "hydrogen_bonds_accepted": 1, "angle_from_the_leaving_atom": 113}, {"atoms": "Si2–H12", "group": "H", "length_ang": 1.49, "bond_order": 0.91, "charge": -0.17, "angle_from_the_leaving_atom": 109}, {"atoms": "Si2–H13", "group": "H", "length_ang": 1.486, "bond_order": 0.92, "charge": -0.16, "angle_from_the_leaving_atom": 109}], "imaginary_modes_counted_as_real_per_cm": ["39i"]}, {"point": "saddle 1", "what": "Between the two ends of its descents, Si2–F7 forms.", "unstable_mode_per_cm": "101i", "that_mode_mostly_changes": ["Si2–F7"], "free_energy_at_25_C_kJ_per_mol": {"ωB97M-V": 33.2, "PBE0-D3(BJ)": 39.5, "r²SCAN-D4": 31.9, "LC-ωPBE-D3(BJ)": 43.1, "ωB97M-V in C-PCM": 34.1}, "energy_without_thermal_terms_by_ωB97M-V_kJ_per_mol": -40.2, "centre": "Si2", "centre's_charge": 0.95, "centre's_neighbours": [{"atoms": "Si2–Si3", "group": "Si(Si)(Si)(Si), which leaves", "length_ang": 2.348, "bond_order": 0.91, "charge": -0.22}, {"atoms": "Si2–O1", "group": "OH", "length_ang": 1.684, "bond_order": 0.73, "charge": -0.91, "hydrogen_bonds_accepted": 0, "angle_from_the_leaving_atom": 119}, {"atoms": "Si2–F7", "group": "F", "length_ang": 2.162, "bond_order": 0.19, "charge": -0.66, "hydrogen_bonds_accepted": 2, "angle_from_the_leaving_atom": 82}, {"atoms": "Si2–H12", "group": "H", "length_ang": 1.517, "bond_order": 0.84, "charge": -0.24, "angle_from_the_leaving_atom": 99}, {"atoms": "Si2–H13", "group": "H", "length_ang": 1.486, "bond_order": 0.89, "charge": -0.19, "angle_from_the_leaving_atom": 116}]}, {"point": "intermediate 1", "what": "an adduct", "molecules": "Si₅H₁₂OF⁻ + 3 H₂O", "free_energy_at_25_C_kJ_per_mol": {"ωB97M-V": 27.5, "PBE0-D3(BJ)": 35.1, "r²SCAN-D4": 28.9, "LC-ωPBE-D3(BJ)": 36.3, "ωB97M-V in C-PCM": 25.7}, "energy_without_thermal_terms_by_ωB97M-V_kJ_per_mol": -52.5, "centre": "Si2", "centre's_charge": 0.97, "centre's_neighbours": [{"atoms": "Si2–Si3", "group": "Si(Si)(Si)(Si), which leaves", "length_ang": 2.375, "bond_order": 0.89, "charge": -0.24}, {"atoms": "Si2–O1", "group": "OH", "length_ang": 1.793, "bond_order": 0.54, "charge": -0.93, "hydrogen_bonds_accepted": 1, "angle_from_the_leaving_atom": 95}, {"atoms": "Si2–F7", "group": "F", "length_ang": 1.866, "bond_order": 0.35, "charge": -0.66, "hydrogen_bonds_accepted": 1, "angle_from_the_leaving_atom": 87}, {"atoms": "Si2–H12", "group": "H", "length_ang": 1.491, "bond_order": 0.89, "charge": -0.2, "angle_from_the_leaving_atom": 114}, {"atoms": "Si2–H13", "group": "H", "length_ang": 1.484, "bond_order": 0.9, "charge": -0.19, "angle_from_the_leaving_atom": 125}]}, {"point": "saddle 2", "what": "Between the two ends of its descents, Si2–Si3 breaks.", "unstable_mode_per_cm": "114i", "that_mode_mostly_changes": ["Si2–Si3"], "free_energy_at_25_C_kJ_per_mol": {"ωB97M-V": 43.0, "PBE0-D3(BJ)": 49.4, "r²SCAN-D4": 46.6, "LC-ωPBE-D3(BJ)": 64.9, "ωB97M-V in C-PCM": 50.0}, "energy_without_thermal_terms_by_ωB97M-V_kJ_per_mol": -4.0, "centre": "Si2", "centre's_charge": 1.24, "centre's_neighbours": [{"atoms": "Si2–Si3", "group": "Si(Si)(Si)(Si), which leaves", "length_ang": 2.752, "bond_order": 0.54, "charge": -0.36}, {"atoms": "Si2–O1", "group": "OH", "length_ang": 1.716, "bond_order": 0.6, "charge": -0.96, "hydrogen_bonds_accepted": 0, "angle_from_the_leaving_atom": 174}, {"atoms": "Si2–F7", "group": "F", "length_ang": 1.671, "bond_order": 0.53, "charge": -0.57, "hydrogen_bonds_accepted": 2, "angle_from_the_leaving_atom": 84}, {"atoms": "Si2–H12", "group": "H", "length_ang": 1.483, "bond_order": 0.84, "charge": -0.22, "angle_from_the_leaving_atom": 83}, {"atoms": "Si2–H13", "group": "H", "length_ang": 1.481, "bond_order": 0.86, "charge": -0.21, "angle_from_the_leaving_atom": 84}], "other_imaginary_modes_counted_as_real_per_cm": ["33i"]}, {"point": "intermediate 2", "what": "an intermediate with the bond broken and a new group on the centre", "molecules": "Si₄H₉⁻ + SiH₃OF + 3 H₂O", "free_energy_at_25_C_kJ_per_mol": {"ωB97M-V": 4.1, "PBE0-D3(BJ)": 12.9, "r²SCAN-D4": 6.5, "LC-ωPBE-D3(BJ)": 36.5, "ωB97M-V in C-PCM": -3.9}, "energy_without_thermal_terms_by_ωB97M-V_kJ_per_mol": -69.4, "centre": "Si2", "centre's_charge": 1.44, "centre's_neighbours": [{"atoms": "Si2–Si3", "group": "Si(Si)(Si)(Si), which leaves", "length_ang": 4.418, "bond_order": 0, "charge": -0.52}, {"atoms": "Si2–O1", "group": "OH", "length_ang": 1.627, "bond_order": 0.81, "charge": -0.91, "hydrogen_bonds_accepted": 1, "angle_from_the_leaving_atom": 71}, {"atoms": "Si2–F7", "group": "F", "length_ang": 1.632, "bond_order": 0.6, "charge": -0.6, "hydrogen_bonds_accepted": 0, "angle_from_the_leaving_atom": 138}, {"atoms": "Si2–H12", "group": "H", "length_ang": 1.472, "bond_order": 0.89, "charge": -0.19, "angle_from_the_leaving_atom": 114}, {"atoms": "Si2–H13", "group": "H", "length_ang": 1.473, "bond_order": 0.87, "charge": -0.2, "angle_from_the_leaving_atom": 46}]}, {"point": "saddle 3", "what": "Between the two ends of its descents, H11 moves from O1 to Si3.", "unstable_mode_per_cm": "1314i", "that_mode_mostly_changes": ["O1–H11", "Si3–H11"], "free_energy_at_25_C_kJ_per_mol": {"ωB97M-V": 20.4, "PBE0-D3(BJ)": 22.4, "r²SCAN-D4": 5.6, "LC-ωPBE-D3(BJ)": 41.9, "ωB97M-V in C-PCM": 14.8}, "energy_without_thermal_terms_by_ωB97M-V_kJ_per_mol": -35.9, "centre": "Si2", "centre's_charge": 1.42, "centre's_neighbours": [{"atoms": "Si2–Si3", "group": "Si(Si)(Si)(Si), which leaves", "length_ang": 4.091, "bond_order": 0, "charge": -0.34}, {"atoms": "Si2–O1", "group": "OH", "length_ang": 1.61, "bond_order": 0.88, "charge": -0.96, "hydrogen_bonds_accepted": 2, "angle_from_the_leaving_atom": 42}, {"atoms": "Si2–F7", "group": "F", "length_ang": 1.638, "bond_order": 0.59, "charge": -0.61, "hydrogen_bonds_accepted": 0, "angle_from_the_leaving_atom": 104}, {"atoms": "Si2–H12", "group": "H", "length_ang": 1.479, "bond_order": 0.88, "charge": -0.2, "angle_from_the_leaving_atom": 147}, {"atoms": "Si2–H13", "group": "H", "length_ang": 1.481, "bond_order": 0.87, "charge": -0.22, "angle_from_the_leaving_atom": 74}], "other_changing_bonds": [{"atoms": "O1–H11", "length_ang": 1.27, "bond_order": 0.36}, {"atoms": "Si3–H11", "length_ang": 1.821, "bond_order": 0.54}], "other_imaginary_modes_counted_as_real_per_cm": ["19i"]}, {"point": "the products' complex", "molecules": "Si₄H₁₀ + SiH₂OF⁻ + 3 H₂O", "free_energy_at_25_C_kJ_per_mol": {"ωB97M-V": -53.2, "PBE0-D3(BJ)": -33.6, "r²SCAN-D4": -50.3, "LC-ωPBE-D3(BJ)": -34.1, "ωB97M-V in C-PCM": -54.5}, "energy_without_thermal_terms_by_ωB97M-V_kJ_per_mol": -117.1, "centre": "Si2", "centre's_charge": 1.4, "centre's_neighbours": [{"atoms": "Si2–Si3", "group": "SiH(Si)(Si)(Si), which leaves", "length_ang": 4.314, "bond_order": 0, "charge": -0.0}, {"atoms": "Si2–O1", "group": "O", "length_ang": 1.581, "bond_order": 1.01, "charge": -1.07, "hydrogen_bonds_accepted": 2}, {"atoms": "Si2–F7", "group": "F", "length_ang": 1.651, "bond_order": 0.56, "charge": -0.62, "hydrogen_bonds_accepted": 0}, {"atoms": "Si2–H12", "group": "H", "length_ang": 1.488, "bond_order": 0.85, "charge": -0.24}, {"atoms": "Si2–H13", "group": "H", "length_ang": 1.489, "bond_order": 0.83, "charge": -0.24}], "imaginary_modes_counted_as_real_per_cm": ["6i"]}], "barrier": {"at_25_C_kJ_per_mol": {"ωB97M-V": 43.0, "PBE0-D3(BJ)": 49.4, "r²SCAN-D4": 46.6, "LC-ωPBE-D3(BJ)": 64.9, "ωB97M-V in C-PCM": 50.0}, "range_over_the_methods_kJ_per_mol": 21.9, "that_range_as_percent_of_ωB97M-V's_barrier": 51, "by_ωB97M-V_it_runs": "from the separate reactants to saddle 2", "its_parts_by_ωB97M-V_kJ_per_mol": {"energy_in_a_vacuum": -86.4, "the_continuum": 82.4, "zero_point_energy": 0.2, "thermal_enthalpy": 5.9, "minus_T_times_entropy": 40.9}, "the_same_rise_by_the_structures'_B3LYP-D4_kJ_per_mol": 78.9}, "rates": [{"celsius": 25, "barrier_by_ωB97M-V_kJ_per_mol": 43.0, "log10_of_the_rate_per_second_with_1_mol_per_L_of_etchant": {"ωB97M-V": 5.3, "PBE0-D3(BJ)": 4.1, "r²SCAN-D4": 4.6, "LC-ωPBE-D3(BJ)": 1.4, "ωB97M-V in C-PCM": 4.0}, "log10_of_the_dilute_rate_constant_from_the_separate_reactants_by_ωB97M-V_L_per_mol_s": 5.3}, {"celsius": 80, "barrier_by_ωB97M-V_kJ_per_mol": 50.9, "log10_of_the_rate_per_second_with_1_mol_per_L_of_etchant": {"ωB97M-V": 5.3, "PBE0-D3(BJ)": 4.4, "r²SCAN-D4": 4.8, "LC-ωPBE-D3(BJ)": 2.1, "ωB97M-V in C-PCM": 4.3}}], "net_reaction": {"about": "That bond's reaction with the neutral reagent, between separate molecules in the continuum with no explicit water, each at 1 mol/L but for water, which is pure. Against eight measured equilibria, ωB97M-V's net reactions are 28 kJ/mol (109%) too favourable for the four in which HF replaces a borate's OH, and 6 (47%) off on average for the rest. Against the NBS tables (Wagman et al., J. Phys. Chem. Ref. Data 11, Suppl. 2, 1982), ωB97M-V in SMD hydrates a lone HF 14 kJ/mol (43%) too weakly, and a water 4 kJ/mol (16%) too strongly, which by itself makes the side with HF too high.", "smiles": "F + O[SiH2][Si]([SiH3])([SiH3])[SiH3] >> O[SiH2]F + [SiH3][SiH]([SiH3])[SiH3]", "free_energy_at_25_C_kJ_per_mol": {"ωB97M-V": -138.2, "PBE0-D3(BJ)": -115.4, "r²SCAN-D4": -133.1, "LC-ωPBE-D3(BJ)": -121.6, "CCSD(T)": -133.6, "ωB97M-V in C-PCM": -139.7}, "energy_without_thermal_terms_by_ωB97M-V_kJ_per_mol": -127.9}, "starts_in_the_search": 9770, "doubts": ["Some of these results are doubtful; see the notes after them."], "series": ["SiH₂(OH) bound to a larger piece of Si or SiGe, in which what changes is the group that leaves", "SiH₂(OH)–Si(SiH₃)₃ with each etchant"], "structures_ang": {"the separate cluster": ["O 1.822 -0.106 2.356", "Si 1.155 -1.218 1.306", "Si -0.151 0.014 -0.194", "Si -1.883 1.068 0.984", "Si 1.201 1.629 -1.225", "Si -1.049 -1.424 -1.813", "H 2.390 -0.429 3.073", "H 2.227 -1.968 0.597", "H 0.332 -2.208 2.053", "H -2.735 0.057 1.664", "H -2.736 1.860 0.059", "H -1.326 1.985 2.014", "H 0.416 2.407 -2.219", "H 2.340 0.979 -1.926", "H 1.745 2.571 -0.212", "H -1.889 -2.471 -1.175", "H 0.038 -2.091 -2.579", "H -1.894 -0.655 -2.764"], "the reactants' complex": ["O 1.831 0.454 1.328", "Si 0.415 1.282 1.519", "Si -1.028 1.078 -0.328", "Si -3.169 1.789 0.313", "Si -0.310 2.447 -2.090", "Si -1.196 -1.132 -1.090", "F 1.764 -2.027 1.573", "O 3.097 0.053 -1.181", "O 2.734 -2.717 -0.732", "O -0.473 -2.566 2.810", "H 1.805 -0.561 1.445", "H -0.302 0.826 2.743", "H 0.768 2.716 1.692", "H -3.716 0.906 1.378", "H -3.128 3.181 0.837", "H -4.102 1.756 -0.845", "H -0.238 3.863 -1.640", "H 1.034 2.043 -2.577", "H -1.261 2.371 -3.232", "H -2.174 -1.206 -2.209", "H -1.671 -2.030 -0.004", "H 0.112 -1.636 -1.581", "H 3.020 -0.925 -1.136", "H 2.674 0.343 -0.346", "H 1.989 -3.003 -1.282", "H 2.331 -2.511 0.158", "H -1.175 -2.423 2.159", "H 0.369 -2.371 2.317"], "saddle 1": ["O 2.022 -1.498 1.875", "Si 1.604 0.125 1.717", "Si -0.625 0.700 1.249", "Si -1.955 -1.195 1.604", "Si -1.020 1.475 -0.922", "Si -1.381 2.311 2.776", "F 1.605 -0.416 -0.375", "O 0.454 -2.375 -1.651", "O 2.424 0.557 -2.721", "O 0.630 -1.186 -4.119", "H 2.077 -1.936 1.012", "H 1.629 0.420 3.205", "H 2.642 1.073 1.236", "H -1.746 -1.740 2.973", "H -3.404 -0.885 1.457", "H -1.626 -2.272 0.631", "H 0.031 2.437 -1.347", "H -1.069 0.366 -1.910", "H -2.327 2.189 -0.994", "H -1.303 1.805 4.174", "H -2.797 2.693 2.512", "H -0.563 3.553 2.703", "H 0.853 -1.639 -1.112", "H -0.438 -2.493 -1.292", "H 2.160 0.258 -1.818", "H 1.844 0.028 -3.309", "H -0.191 -0.701 -4.291", "H 0.472 -1.653 -3.260"], "intermediate 1": ["O 2.059 0.220 1.761", "Si 0.390 -0.432 1.820", "Si -0.437 0.942 0.069", "Si 1.115 1.663 -1.534", "Si -2.312 0.181 -1.108", "Si -1.137 2.922 1.114", "F -1.283 -1.258 1.842", "O 0.992 -2.411 -1.532", "O -1.083 -3.268 0.101", "O 3.240 -1.164 -0.324", "H 2.142 1.183 1.821", "H 0.086 0.068 3.192", "H 0.946 -1.796 1.644", "H 2.366 2.174 -0.912", "H 1.484 0.579 -2.484", "H 0.536 2.773 -2.344", "H -2.766 1.210 -2.086", "H -2.018 -1.056 -1.882", "H -3.457 -0.109 -0.204", "H -0.014 3.547 1.868", "H -1.641 3.935 0.144", "H -2.231 2.656 2.089", "H 0.598 -1.767 -2.139", "H 2.875 -0.617 0.412", "H -1.905 -3.331 -0.407", "H -1.241 -2.547 0.759", "H 0.244 -2.701 -0.955", "H 2.455 -1.595 -0.724"], "saddle 2": ["O 1.632 2.880 1.351", "Si 1.157 1.408 0.608", "Si 0.146 -0.937 -0.421", "Si 0.026 -2.878 0.901", "Si -1.955 -0.998 -1.473", "Si 1.502 -1.747 -2.163", "F -0.143 1.308 1.652", "O -0.904 3.239 3.625", "O -2.368 -0.139 2.686", "O 0.468 1.952 -3.580", "H 2.418 3.279 0.950", "H 0.934 1.904 -0.772", "H 2.352 0.579 0.886", "H 1.315 -3.150 1.608", "H -1.003 -2.758 1.981", "H -0.310 -4.142 0.176", "H -2.071 0.047 -2.535", "H -3.067 -0.727 -0.513", "H -2.307 -2.290 -2.141", "H 1.068 -3.042 -2.770", "H 1.584 -0.785 -3.308", "H 2.916 -1.958 -1.726", "H -0.318 4.006 3.543", "H -0.585 2.622 2.943", "H -1.600 0.294 2.274", "H -2.205 -1.085 2.553", "H 0.741 1.030 -3.712", "H 0.580 2.088 -2.625"], "intermediate 2": ["O -2.449 -0.005 1.231", "Si -2.342 1.592 1.517", "Si 0.859 0.426 -1.296", "Si 2.912 -0.396 -2.096", "Si 1.502 0.374 0.964", "Si 1.401 2.693 -1.603", "F -3.837 2.242 1.459", "O -2.188 -1.032 -1.148", "O -1.138 -2.212 2.304", "O -1.536 -3.506 -0.106", "H -2.403 -0.370 0.285", "H -1.875 1.802 2.897", "H -1.572 2.307 0.483", "H 4.162 0.256 -1.584", "H 3.097 -1.852 -1.795", "H 3.023 -0.300 -3.587", "H 0.553 1.119 1.852", "H 1.512 -1.017 1.525", "H 2.849 0.927 1.319", "H 2.731 3.156 -1.087", "H 1.403 3.085 -3.048", "H 0.408 3.611 -0.961", "H -1.958 -1.958 -0.887", "H -1.313 -0.622 -1.378", "H -1.583 -1.376 2.037", "H -0.198 -1.977 2.360", "H -0.690 -3.840 -0.440", "H -1.330 -3.127 0.784"], "saddle 3": ["O 0.240 -2.106 -0.061", "Si 1.266 -3.046 -0.870", "Si 0.272 0.918 -0.691", "Si 1.604 1.651 -2.481", "Si -1.818 1.892 -1.139", "Si 1.037 2.220 1.109", "F 2.692 -3.142 -0.070", "O 0.263 -1.540 2.605", "O -2.538 -1.961 0.240", "O -2.156 -0.236 2.472", "H 0.264 -0.871 -0.352", "H 0.792 -4.444 -0.968", "H 1.619 -2.483 -2.194", "H 1.600 3.130 -2.694", "H 3.033 1.262 -2.299", "H 1.170 1.045 -3.775", "H -1.766 3.350 -1.460", "H -2.737 1.759 0.030", "H -2.505 1.239 -2.292", "H 0.130 2.097 2.289", "H 1.152 3.682 0.825", "H 2.387 1.783 1.574", "H 1.053 -1.005 2.772", "H 0.322 -1.795 1.650", "H -2.527 -1.340 1.000", "H -1.584 -2.109 0.063", "H -2.016 0.662 2.136", "H -1.248 -0.611 2.582"], "the products' complex": ["O -0.209 0.487 2.126", "Si 1.156 1.153 2.566", "Si 0.695 0.331 -1.644", "Si 1.007 0.836 -3.914", "Si 2.725 -0.413 -0.738", "Si -0.911 -1.369 -1.460", "F 0.913 2.370 3.656", "O -2.292 1.556 0.963", "O -3.640 -0.830 1.588", "O -1.273 -1.804 2.792", "H 0.231 1.554 -0.935", "H 2.077 0.234 3.288", "H 1.891 1.841 1.470", "H 1.490 -0.372 -4.634", "H 2.012 1.918 -4.091", "H -0.268 1.276 -4.543", "H 2.551 -0.897 0.656", "H 3.748 0.666 -0.742", "H 3.235 -1.544 -1.559", "H -2.274 -0.846 -1.742", "H -0.604 -2.430 -2.457", "H -0.903 -1.985 -0.111", "H -2.074 1.716 0.033", "H -1.444 1.195 1.375", "H -2.874 -1.266 2.025", "H -3.263 0.029 1.292", "H -0.900 -2.463 2.188", "H -0.805 -0.942 2.553"]}, "notes_on_the_results": {"doubts": ["The structures' own method gives a barrier 36 kJ/mol higher, so ωB97M-V's own saddle may lie elsewhere."]}, "run_times": ["search by a learned potential (OrbMol-v2) plus a model of solvation (28 atoms): 678 s on 32 vCPUs (AMD EPYC).", "convergence of saddles, with the descents to their ends, by B3LYP-D4 in C-PCM water, in PySCF, 3 runs (28 atoms): 510 to 819 s each on 8 vCPUs (AMD EPYC).", "relaxation of the lowest candidates by B3LYP-D4 in C-PCM water, in PySCF, 5 runs (18 to 28 atoms): 91 to 579 s each on 8 vCPUs (AMD EPYC, Intel Xeon).", "vibrations by B3LYP-D4 in C-PCM water, in PySCF, 7 runs (28 atoms): 422 to 838 s each on 32 vCPUs (AMD EPYC).", "search by a learned potential (OrbMol-v2) plus a model of solvation, 3 runs (10 to 18 atoms): 27 to 170 s each on 16 vCPUs (AMD EPYC, Intel Xeon).", "vibrations by B3LYP-D4 in C-PCM water, in PySCF, 2 runs (14 to 18 atoms): 98 to 289 s each on 16 vCPUs (AMD EPYC).", "relaxation of the lowest candidates by B3LYP-D4 in C-PCM water, in PySCF, 4 runs (2 to 14 atoms): 12 to 149 s each on 4 vCPUs (AMD EPYC, Intel Xeon).", "vibrations by B3LYP-D4 in C-PCM water, in PySCF, 3 runs (2 to 10 atoms): 7 to 75 s each on 4 vCPUs (AMD EPYC, Intel Xeon).", "search by a learned potential (OrbMol-v2) plus a model of solvation, 2 runs (2 to 6 atoms): 11 to 99 s each on 4 vCPUs (AMD EPYC).", "def2-TZVPD single points in PySCF, in four functionals in SMD water, and in ωB97M-V also in C-PCM and a vacuum, 12 runs (2 to 28 atoms): 11 to 1,129 s each on 4 vCPUs (AMD EPYC, Intel Xeon)."]}